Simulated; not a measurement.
{"formula": "Al7BN8", "space_group": "Cm", "property": "elastic stiffness", "method": {"name": "r²SCAN, from the stresses under strains of about 1% with the atoms relaxed, at 0 K", "program": "dft", "known_error": "In our tests of r²SCAN on semiconductors and insulators without moments, the bulk modulus was typically 6% from the measured one (167 crystals), and the shear modulus 4%, mostly too high (57)."}, "notes": ["The constants are the independent ones, in Voigt's notation, with x along a and y in the plane of a and b.", "The first three moduli are a polycrystal's, as Hill's means of Reuss's and Voigt's bounds, and they give the sound speeds and the Debye temperature. The hydrostatic bulk modulus is a single crystal's, in the limit of zero pressure. The minimum conductivity is Cahill's estimate of what vibrations alone would carry in the same solid fully disordered, at high temperature, and isn't the crystal's.", "An elastically stable crystal can still have unstable vibrations.", "The remaining notes are on the crystal's structure and ground state.", "The gap in r²SCAN is typically 20 to 30% too narrow, by our tests."], "values": {"bulk_modulus_GPa": 221, "shear_modulus_GPa": 139, "young_modulus_GPa": 344, "poisson_ratio": 0.24, "elastically_stable": true, "elastic_constants_GPa": {"C11": 415, "C12": 109, "C13": 113, "C22": 421, "C23": 140, "C33": 429, "C44": 140, "C55": 128, "C66": 128, "C15": 1.9, "C25": 10.0, "C35": -5.5, "C46": 9.8}, "density_g_per_cm3": 3.3, "hydrostatic_bulk_modulus_GPa": 221, "bulk_modulus_bounds_GPa": [221, 221], "shear_modulus_bounds_GPa": [138, 139], "universal_anisotropy_index": 0.05, "bulk_over_shear_modulus": 1.59, "young_moduli_along_x_y_z_GPa": [371, 360, 366], "linear_compressibilities_along_x_y_z_per_TPa": [1.64, 1.48, 1.41], "longitudinal_sound_speed_km_per_s": 11.1, "transverse_sound_speed_km_per_s": 6.48, "mean_sound_speed_km_per_s": 7.19, "debye_temperature_K": 1000, "minimum_lattice_thermal_conductivity_W_per_m_K": 2.9}, "structure": {"cell": {"a": 9.765, "b": 6.091, "c": 7.182, "beta": 132.7}, "sites": [["Al", "2a", 0, 0, 0], ["Al", "2a", 0.0951, 0, 0.6771], ["Al", "2a", 0.5158, 0, 0.004], ["Al", "4b", 0.2637, 0.2519, 0.5113], ["Al", "4b", 0.3422, 0.2446, 0.1726], ["B", "2a", 0.5887, 0, 0.6741], ["N", "2a", 0.3235, 0, 0.0039], ["N", "2a", 0.4203, 0, 0.6709], ["N", "2a", 0.7938, 0, 0.9766], ["N", "2a", 0.9055, 0, 0.6749], ["N", "4b", 0.0727, 0.2707, 0.5221], ["N", "4b", 0.1504, 0.2458, 0.1743]], "relaxed_in": "r²SCAN", "starting_structure": "an ordered model of a disordered alloy, made by putting other elements into a structure from the Materials Project or the Crystallography Open Database and relaxing it with the learned potential PET-OMat"}, "ground_state": {"method": "r²SCAN", "program": "dft", "energy_above_hull_meV_per_atom": 136, "magnetic_order": "none"}, "run_times": {"this_property": ["r²SCAN relaxation in a fixed cell for the elastic constants, 8 runs (16 atoms, 108 k-points): from 6 s (4 steps) to 14 s (5 steps) on 16 vCPUs (AMD EPYC), summing to 79 s."]}}